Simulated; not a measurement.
{"formula": "Li2TiTaIr2Ga2", "space_group": "P-4m2", "property": "orbital make-up of the electronic states", "method": {"name": "r²SCAN, with Löwdin's projections of the states", "program": "our DFT code", "known_error": "In our tests on 61 crystals, our DFT code and VASP agreed within 0.05 eV on a centre and 1 point on a share nine times in ten, but another choice of orbitals often changes a share by 10 to 60% of itself, and typically moves a centre by 0.1 eV, or by 0.3 for an early metal's d and 0.7 for a metal's p."}, "notes": ["Our DFT code projects the states on free atoms' orbitals, made orthogonal by Löwdin's method, and our own script averages over energy, so counts and shares are approximate.", "A shell's centre is the mean energy of the middle 80% of its filled states, over all its element's atoms, and its marks are the means around their 10% and 90% points. Its count includes its share of the bonds, so a formally empty shell has one too.", "Energies are from the Fermi level, and states are counted down to −12 eV, or −17 for Ti 3d, Ta 5d, Ga 4s and Ga 4p. A shell may have gaps between its marks, so its centre is a mean and needn't be a level. Weight in a distant band can pull a mark far out, and the centre too.", "Densities of states are of both spins, and are converged to about 5%, except beside narrow peaks and in dips. Those at the Fermi level are averaged over about 0.1 eV, so beside a steep edge they take in its tail.", "The rest of the states lies in shells that aren't named, such as most elements' outer s, or in no orbital, as between the atoms. Most metals' empty p shells aren't projected on, so their neighbours' counts and shares take in part of that weight.", "These states are calculated without spin–orbit coupling, which would split Ir 5d and Ta 5d."], "values": {"filled_shells": {"Ti 3d": {"electrons_per_atom": 2.9, "centre_eV": -1.52, "lower_mark_eV": -4.4, "upper_mark_eV": -0.1}, "Ta 5d": {"electrons_per_atom": 4.0, "centre_eV": -2.32, "lower_mark_eV": -5.3, "upper_mark_eV": -0.2}, "Ir 5d": {"electrons_per_atom": 8.0, "centre_eV": -3.0, "lower_mark_eV": -4.5, "upper_mark_eV": -1.6}, "Ga 4s": {"electrons_per_atom": 1.2, "centre_eV": -6.94, "lower_mark_eV": -8.5, "upper_mark_eV": -2.6}, "Ga 4p": {"electrons_per_atom": 2.7, "centre_eV": -2.82, "lower_mark_eV": -5.3, "upper_mark_eV": -0.3}}, "states_at_the_fermi_level_per_eV_per_atom": 0.81, "mean_states_per_eV_per_atom_in_ranges_from_the_fermi_level": {"−1.5 to 0 eV": 0.6, "−0.3 to 0 eV": 1.0, "0 to 0.3 eV": 0.41, "0 to 1.5 eV": 0.086}, "shares_at_the_fermi_level_percent": {"Ti 3d": 31, "Ga 4p": 26, "Ta 5d": 18, "Ir 5d": 18, "the rest": 7}, "states_at_the_fermi_level_per_eV_per_atom_of_its_element": {"Ti 3d": 2.01, "Ta 5d": 1.18, "Ir 5d": 0.58, "Ga 4s": 0.011, "Ga 4p": 0.84}}, "structure": {"cell": {"a": 4.315, "c": 6.086}, "sites": [["Li", "2g", 0, 0.5, 0.2403], ["Ti", "1a", 0, 0, 0], ["Ta", "1c", 0.5, 0.5, 0.5], ["Ir", "2g", 0, 0.5, 0.7468], ["Ga", "1b", 0.5, 0.5, 0], ["Ga", "1d", 0, 0, 0.5]], "relaxed_in": "r²SCAN", "starting_structure": "a calculated one from the Open Quantum Materials Database"}, "ground_state": {"method": "r²SCAN", "program": "our DFT code", "energy_above_hull_meV_per_atom": 0, "magnetic_order": "none"}, "notes_on_the_results": {"notes": ["Within 1.5 eV of the Fermi level the density of states, per eV and atom and averaged over about 0.1 eV, is highest (0.98) at −0.25 eV. It stays above half of that from −0.93 to +0.13 eV. Unaveraged, it is under 0.002, as in a gap or a very light band, from about +0.39 to +1.39 eV."]}, "run_times": {"this_property": ["Our DFT code, r²SCAN single point with density of states (8 atoms, 384 k-points, 2,475-point k-mesh for the density of states): 35 s on 4 vCPUs (AMD EPYC)."]}}